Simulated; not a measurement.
{"formula": "MgBeSe2", "space_group": "I-42d", "property": "dielectric response", "method": {"name": "r²SCAN perturbation theory, at 0 K", "program": "dft", "known_error": "In our tests against measurements, in r²SCAN, electronic permittivities of main-group and closed-shell compounds were typically 4% too high (65 crystals), and static ones under 20 were 4% off (85, mostly measured at room temperature)."}, "notes": ["The indices and the reflectance, at normal incidence, hold well below the gap and above the vibrations, and the polarisability is by Clausius and Mossotti's relation. A single permittivity is a mean over directions, and the single index and the reflectance follow from the mean electronic permittivity. The principal indices are listed lowest first, and the birefringence is their spread.", "Tensors have x along a and y in the plane of a and b, and a Born tensor is that of the atom at its site's listed position, with a row for each direction of the field.", "The listed frequencies are harmonic, at Γ and transverse, with each degenerate set given once. Stability away from Γ wasn't calculated.", "The static permittivity is for a cell that keeps its shape, so it leaves out any part from a piezoelectric strain.", "The remaining notes are on the crystal's structure and ground state.", "The gap in r²SCAN is typically 20 to 30% too narrow, by our tests."], "structure": {"cell": {"a": 5.644, "c": 10.715}, "sites": [["Mg", "4a", 0, 0, 0], ["Be", "4b", 0, 0, 0.5], ["Se", "8d", 0.2962, 0.25, 0.125]], "relaxed_in": "r²SCAN", "starting_structure": "a calculated one from the Alexandria database"}, "values": {"static_permittivity": 7.59, "electronic_permittivity": 4.94, "ionic_permittivity": 2.65, "refractive_index": 2.22, "principal_refractive_indices": [2.218, 2.225, 2.225], "birefringence": 0.007, "reflectance_below_the_gap": 0.144, "electronic_polarisability_Å3_per_formula_unit": 11.6, "static_permittivity_tensor": [[7.52, 0, 0], [0, 7.52, 0], [0, 0, 7.72]], "electronic_permittivity_tensor": [[4.95, 0, 0], [0, 4.95, 0], [0, 0, 4.92]], "born_charges_e": [{"site": "Mg", "mean": 1.94, "tensor": [[2.02, 0.04, 0], [-0.04, 2.02, 0], [0, 0, 1.79]]}, {"site": "Be", "mean": 1.75, "tensor": [[1.69, -0.05, 0], [0.05, 1.69, 0], [0, 0, 1.87]]}, {"site": "Se", "mean": -1.85, "tensor": [[-1.8, 0, 0], [0, -1.91, 0.3], [0, 0.26, -1.83]]}], "infrared_active_frequencies_cm-1": [100, 137, 148, 263, 289, 292, 418, 422, 471], "permittivity_that_each_adds": [0.0, 0.08, 0.09, 0.33, 0.18, 0.75, 0.31, 0.52, 0.38], "other_optical_frequencies_cm-1": [141, 173, 178, 196, 282, 498], "highest_polar_longitudinal_frequency_cm-1": 510}, "ground_state": {"method": "r²SCAN", "program": "dft", "energy_above_hull_meV_per_atom": 44, "magnetic_order": "none"}, "notes_on_the_results": {"notes": ["Of the 2.65 that the ions add to the mean permittivity, 0.75 comes from the vibration at 292 cm⁻¹ (kinetic energy 82% Mg and 18% Se), 0.52 from that at 422 cm⁻¹ (90% Be) and 0.38 from that at 471 cm⁻¹ (96% Be). The lowest vibration that adds 0.1 or more is at 263 cm⁻¹ (67% Mg and 33% Se), and adds 0.33. The polar vibrations' mean frequency, weighted by what each adds and taken over inverse squares, is 313 cm⁻¹. That leaves out those under 148 cm⁻¹, which together add only 0.08.", "The lowest optical vibration's kinetic energy is 81% Se and 18% Mg, and the highest one's 94% Be."]}, "run_times": {"this_property": ["r²SCAN DFPT Γ-point phonons, permittivity and Born charges with their ground state (8 atoms, 75 k-points, further k-points of its own for the field's response): 20 s on 16 vCPUs (AMD EPYC)."]}}